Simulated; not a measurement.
{"formula": "KBaUS4", "space_group": "I4mm", "property": "band gap", "method": {"name": "HSE06, without phonons or spin–orbit coupling", "program": "dft", "known_error": "We have no test on such magnets, and in our tests on four magnetic dioxides of actinides HSE06 missed the measured gap by 0.3 eV on average."}, "notes": ["Whether the gap is direct is judged in the zone of the magnetic cell, which is twice as large as the crystal's primitive cell and folds its bands.", "Spin–orbit coupling, which is left out, splits a partly filled f shell, and may change this gap markedly.", "The remaining notes are on the crystal's structure and ground state.", "A partly filled 5f shell has several states in r²SCAN, and a calculation can end in one that is up to 0.1 eV per atom above the lowest, with another gap and another ranking of the magnetic orders.", "The ground state's moments on uranium are the spins alone, without the orbital moments that spin–orbit coupling brings. The real moments on uranium, and their order, may be quite different, or they may vanish.", "r²SCAN puts the filled 5f levels of uranium too high and the empty ones too low, so the real gap may be much wider than r²SCAN's.", "r²SCAN+rVV10 can choose the wrong magnetic order, or give one to a crystal that really has none."], "structure": {"cell": {"a": 5.174, "c": 15.697}, "sites": [["K", "2a", 0, 0, 0], ["Ba", "2a", 0, 0, 0.2833], ["U", "2a", 0, 0, 0.6393], ["S", "2a", 0, 0, 0.479], ["S", "2a", 0, 0, 0.8029], ["S", "4b", 0, 0.5, 0.1466]], "relaxed_in": "r²SCAN+rVV10", "starting_structure": "a calculated one from the Alexandria database"}, "values": {"band_gap_eV": 2.12, "gap_type": "direct", "least_direct_gap_eV": 2.12, "band_gap_with_spin_orbit_eV": null}, "ground_state": {"method": "r²SCAN+rVV10", "program": "dft", "energy_above_hull_meV_per_atom": 38, "band_gap_eV": 1.12, "band_gap_with_spin_orbit_eV": 0.76, "magnetic_order": "antiferromagnetic"}, "notes_on_the_results": {"notes": ["HSE06 with spin–orbit coupling isn't set up here for magnets. The change that the coupling makes in r²SCAN+rVV10 would leave a gap of 1.76 eV, but what it does to this partly filled shell there needn't hold in HSE06."]}, "run_times": {"this_property": ["HSE06 single point with band energies, 2 runs (14 atoms, 3×3×3 k-mesh, bands at 5 k-points, spin-polarised): 3.7 to 8.1 min each on 16 vCPUs.", "PBEsol+U single point, 2 runs (14 atoms, 6 k-points, spin-polarised): 20 to 23 s each on 4 vCPUs (Intel Xeon).", "PBEsol+U search for the lowest filling of the orbitals (14 atoms, 6 k-points, spin-polarised, light settings): 18 s on 4 vCPUs (Intel Xeon).", "Together these used 3.2 vCPU-hours."]}}